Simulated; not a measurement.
{"material": "amorphous C₅₆B₄₄ at 2.977 g/cm³", "nominal_atomic_percent": {"B": 44.0, "C": 56.0}, "how_its_cells_were_made": "Learned potentials (NEPs) cooled 6 melts of about 100 atoms (starting temperature 4000 to 4400 K) at 8.8 to 150 K/ps, at the stated density. Of several coolings of each, the amorphous one of lowest energy was annealed by the learned potential PET-MAD. The amorphous ones were 6 from NEP89. VASP, in r²SCAN+rVV10 without spin, then relaxed each glass's atoms at 0 K. Springs hindered gas molecules from forming while it was hot. The density is an input. So fast a quench leaves far more dangling bonds than a real film has, and the composition may really crystallise or unmix.", "cell": "Number 3 of 6. One cell's values scatter about the glass's.", "atoms_in_the_cell": {"B": 44, "C": 56}, "structure": {"method": "A learned potential's quench, last relaxed in r²SCAN+rVV10 by our DFT code.", "cubic_cell_side_angstrom": 8.62, "positions_angstrom": {"B": [[5.83, 4.17, 3.98], [5.67, 4.21, 7.17], [5.95, 2.67, 0.26], [6.78, 2.63, 1.94], [1.57, 7.74, 6.77], [0.82, 1.65, 2.28], [7.12, 1.49, 6.12], [6.57, 5.84, 2.02], [8.11, 3.39, 7.84], [7.93, 0.16, 0.63], [0.1, 3.39, 5.91], [3.06, 6.39, 6.6], [3.34, 8.53, 5.25], [1.02, 6.47, 1.76], [8.28, 3.64, 2.13], [4.41, 3.31, 6.3], [7.92, 7.15, 3.49], [4.37, 5.1, 0.08], [4.07, 2.76, 0.4], [6.07, 7.51, 0.36], [7.7, 8.08, 5.66], [2.62, 3.89, 7.28], [1.7, 1.53, 8.29], [1.42, 4.7, 1.15], [4.96, 6.43, 6.74], [0.55, 3.34, 0.67], [3.8, 5.23, 2.26], [8.19, 5.92, 6.45], [6.38, 5.05, 0.36], [1.04, 4.52, 8.12], [5.31, 0.45, 3.99], [5.23, 3.31, 1.67], [1.64, 1.66, 3.81], [2.39, 6.89, 8.19], [2.96, 3.49, 4.25], [3.64, 1.89, 2.53], [3.19, 7.8, 2.79], [8.45, 6.69, 0.02], [1.24, 5.03, 5.52], [2.31, 6.41, 3.99], [1.44, 8.61, 3.09], [5.07, 8.15, 6.68], [3.45, 1.64, 7.06], [5.7, 8.55, 1.9]], "C": [[4.12, 3.81, 7.85], [1.0, 1.12, 5.18], [3.96, 6.38, 8.04], [4.1, 7.23, 5.66], [6.69, 3.8, 8.19], [1.76, 4.06, 3.46], [2.43, 8.17, 0.62], [8.39, 8.58, 3.35], [0.16, 5.95, 2.99], [2.65, 4.97, 6.11], [8.23, 0.71, 4.7], [5.8, 5.29, 6.07], [4.63, 6.53, 4.37], [7.12, 5.66, 5.36], [3.73, 4.31, 5.27], [2.12, 7.88, 4.3], [5.57, 2.92, 3.13], [7.65, 4.95, 2.8], [4.13, 0.36, 2.15], [6.22, 7.28, 2.61], [7.33, 1.96, 4.6], [1.52, 8.6, 8.12], [6.18, 1.76, 3.73], [4.1, 1.19, 4.82], [2.12, 2.37, 7.07], [7.05, 6.34, 0.47], [1.88, 7.72, 1.87], [0.61, 3.04, 3.35], [4.68, 1.83, 6.04], [6.85, 1.11, 1.8], [8.47, 7.43, 6.84], [4.94, 7.45, 7.98], [8.25, 2.12, 6.94], [4.93, 5.1, 4.83], [5.76, 0.98, 6.7], [3.2, 2.03, 3.99], [1.21, 5.98, 0.22], [5.63, 1.29, 8.21], [1.58, 2.18, 1.02], [3.59, 0.33, 0.77], [5.76, 7.49, 4.0], [0.13, 8.16, 8.19], [5.14, 4.9, 1.47], [3.65, 6.38, 3.27], [0.31, 4.66, 6.78], [6.38, 0.41, 0.49], [0.93, 2.06, 6.28], [7.02, 7.03, 4.78], [1.2, 5.37, 3.98], [8.21, 0.66, 2.08], [4.09, 1.22, 8.41], [8.15, 3.25, 4.48], [1.81, 8.57, 5.53], [2.92, 2.84, 1.49], [7.28, 4.5, 4.24], [2.6, 4.23, 2.09]]}}, "density": {"method": "It's an input.", "g_per_cm3": 2.98}, "pressure": {"method": "The static pressure at that density, in r²SCAN+rVV10 by our DFT code.", "known_error": "It was within 1.5 GPa of VASP's in 19 films. It depends on the quench, and isn't a prediction of a deposited film's stress.", "caution": "Some of these results are doubtful; see the notes after them.", "gpa": 25.0, "notes_on_the_results": {"caution": ["At this density the quenched network is strongly compressed, so the values below aren't those of a film that is free of stress."]}}, "thermal_conductivity": {"method": "Calculated by the harmonic theory of Allen and Feldman, in r²SCAN+rVV10 without spin, by our plane-wave PAW DFT code. That relaxed the cell's atoms again at its volume, to 0.003 eV/Å, and found its force constants by perturbation theory, at 500 eV and the k-point (¼, ¼, ¼). They were interpolated to 4×4×4 wavevectors. The long-ranged forces of the Born charges are left out in this cell, where the filled and empty levels at that k-point, which may be a defect's, lie within 0.5 eV, and the levels there are smeared by 0.05 eV. A mode's diffusivity sums its couplings to the others by the heat flux, and we gave that sum's delta function a Gaussian's standard deviation of 2.6 meV, which is four spacings of the lower half of the modes. The modes have Bose–Einstein statistics, and the structure is frozen at every temperature. Anharmonicity, the long free paths of sound waves, any electrons' heat and a film's interfaces are left out.", "known_error": "It failed its check, and can read far too low. For 17 films of silicon nitride, silicon and carbon at room temperature, it gave a median 0.7 of the measured value, and 0.4 to 1.0 for eight in ten. It told them apart no better than one constant does. Hydrogenated silicon came out at a third of the measured value, and a bulk diamond-like carbon at under a tenth. Three carbon films read 0.8 to 1.5 at room temperature, and 0.4 to 0.9 at 100 K.", "cautions": ["Some of these results are doubtful; see the notes after them."], "at_300_k_w_per_m_k": 2.1, "along_x_y_and_z_at_300_k_w_per_m_k": [1.94, 2.3, 2.05], "by_temperature_w_per_m_k": {"100 K": 0.472, "150 K": 0.917, "200 K": 1.37, "250 K": 1.76, "300 K": 2.1, "400 K": 2.58, "500 K": 2.89, "600 K": 3.1}, "notes_on_the_results": {"cautions": ["In this cell, halving or doubling the Gaussian changes the value at 300 K by 10%.", "In this cell, halving or doubling the Gaussian changes the value at 100 K by 34%."]}}, "run_times": ["r²SCAN+rVV10 relaxation, perturbation theory and Allen–Feldman sums in our DFT code (100 atoms): 321 s on 16 vCPUs (AMD EPYC)."]}